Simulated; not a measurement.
{"formula": "Zr13S24", "space_group": "P-1", "property": "surface energy and work function", "of": {"face": "(1 1 0)", "terminations": ["12 S, with 12 Zr at 1.47 Å beneath it as cut", "Zr, with 12 S at 1.56 Å beneath it as cut"]}, "method": {"name": "r²SCAN on a slab", "program": "dft", "known_error": "In our r²SCAN tests, work functions were 0.2 eV too low on average and up to 0.7 (37 faces of 16 crystals), and five elements' mean surface energies within 21% of measurement; compounds' are untested."}, "notes": ["The surface stress is rough: in our test on one face of a metal, it went from 0.8 to 1.9 N/m with the mesh and the thickness.", "The cut breaks 2.1 Zr–S (2.61 Å) and 0.7 Zr–Zr (3.15 Å) bonds per nm², for the two new faces together.", "The slab's two sides differ, so its energy and stress are their means, and any pair of numbers is in the order of the terminations.", "The slab is bare and stoichiometric. A learned potential (PET-OMat) chose its cut and starting positions, from which r²SCAN relaxed it, with its middle held. A reconstruction may have been missed, and no other thickness was tried."], "caution": "Some of these results are doubtful; see the notes after them.", "structure": {"cell": {"a": 9.53, "b": 9.534, "c": 11.012, "alpha": 67.29, "beta": 67.23, "gamma": 83.78}, "sites": [["Zr", "1a", 0, 0, 0], ["Zr", "1c", 0, 0.5, 0], ["Zr", "1d", 0.5, 0, 0], ["Zr", "2i", 0.0055, 0.5044, 0.6602], ["Zr", "2i", 0.249, 0.2577, 0.1667], ["Zr", "2i", 0.2505, 0.2561, 0.4959], ["Zr", "2i", 0.2598, 0.2594, 0.8271], ["Zr", "2i", 0.4916, 0.0012, 0.3346], ["S", "2i", 0.0386, 0.7077, 0.0849], ["S", "2i", 0.0368, 0.7044, 0.4175], ["S", "2i", 0.0362, 0.7026, 0.7546], ["S", "2i", 0.2089, 0.0445, 0.0815], ["S", "2i", 0.2109, 0.0447, 0.7499], ["S", "2i", 0.211, 0.0501, 0.4128], ["S", "2i", 0.2853, 0.4574, 0.2527], ["S", "2i", 0.288, 0.4582, 0.9194], ["S", "2i", 0.2906, 0.4583, 0.5818], ["S", "2i", 0.4586, 0.7967, 0.2481], ["S", "2i", 0.4664, 0.7987, 0.5779], ["S", "2i", 0.4653, 0.7986, 0.913]], "relaxed_in": "r²SCAN", "starting_structure": "a guess, made by putting other elements into another crystal's structure, and relaxing or resizing it with learned potentials", "slab": {"atoms": 74, "thickness_A": 12.1, "surface_cell": {"a": 11.01, "b": 12.73, "gamma": 90.0}}}, "values": {"mean_surface_energy_J_per_m2": 0.21, "work_function_eV": [5.27, 4.18], "mean_tensile_surface_stress_averaged_over_directions_N_per_m": -0.1, "outer_atoms_move_out_from_slab_middle_A": [{"S": -0.02}, {"Zr": -0.37}]}, "ground_state": {"method": "r²SCAN", "program": "dft", "energy_above_hull_meV_per_atom": 16, "magnetic_order": "none"}, "notes_on_the_results": {"notes": ["The atoms of so soft a crystal can stay where the learned potential left them, with forces under the limit, so the outer atoms' moves are unsure.", "The remaining notes are on the crystal's structure and ground state.", "The ground state's Fermi level lies about 0.6 eV above a gap of about 1.1 eV, with 4 electrons between them for every 37 atoms."]}, "run_times": {"this_property": ["The learned potential PET-OMat, first guess at the structure, which DFT may not use (37 atoms): 14 s on 4 vCPUs (Intel Xeon).", "The learned potential PET-OMat, screening and relaxations of candidate slabs, 4 runs: from 77 s (at most 112 atoms, 1 face) to 3.1 min (at most 112 atoms, 13 faces) on 16 vCPUs (Intel Xeon), summing to 7.5 min.", "r²SCAN relaxation in a fixed cell, 4 runs (cell with vacuum): from 3.2 min (74 atoms, 16 k-points, 6 steps) to 6.4 min (111 atoms, 6 k-points, 7 steps) on 16 vCPUs (Intel Xeon), summing to 19 min.", "r²SCAN single point, 7 runs: from 74 s (37 atoms, 252 k-points) to 5.2 min (111 atoms, 15 k-points, cell with vacuum) on 16 vCPUs (Intel Xeon), summing to 19 min.", "Together these used 12 vCPU-hours.", "These runs were for 4 cuts of its faces together."]}}